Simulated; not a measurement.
{"formula": "La4In", "space_group": "I4/m", "property": "orbital make-up of the electronic states", "method": {"name": "r²SCAN, with Löwdin's projections of the states", "program": "our DFT code", "known_error": "In our tests on 61 crystals, our DFT code and VASP agreed within 0.05 eV on a centre and 1 point on a share nine times in ten, but another choice of orbitals often changes a share by 10 to 60% of itself, and typically moves a centre by 0.1 eV, or by 0.3 for an early metal's d and 0.7 for a metal's p."}, "notes": ["Our DFT code projects the states on free atoms' orbitals, made orthogonal by Löwdin's method, and our own script averages over energy, so counts and shares are approximate.", "A shell's centre is the mean energy of the middle 80% of its filled states, over all its element's atoms, and its marks are the means around their 10% and 90% points. Its count includes its share of the bonds, so a formally empty shell has one too.", "Energies are from the Fermi level, and states are counted down to −12 eV, or −17 for La 5d, In 5s and In 5p. A shell may have gaps between its marks, so its centre is a mean and needn't be a level. Weight in a distant band can pull a mark far out, and the centre too.", "Densities of states are of both spins, and are converged to about 5%, except beside narrow peaks and in dips. Those at the Fermi level are averaged over about 0.1 eV, so beside a steep edge they take in its tail.", "The rest of the states lies in shells that aren't named, such as most elements' outer s, or in no orbital, as between the atoms. Most metals' empty p shells aren't projected on, so their neighbours' counts and shares take in part of that weight.", "The d shell of La is wide enough to take in part of the neighbours' states, so its weight in the filled states and at the Fermi level can be too high.", "The f shell of La is empty in the free atom, so its count is mixed in from other states, and its weight in the filled states and at the Fermi level depends much on the projection.", "These states are calculated without spin–orbit coupling, which would split In 5p."], "structure": {"cell": {"a": 8.18, "c": 4.969}, "sites": [["La", "8h", 0.2003, 0.3817, 0], ["In", "2a", 0, 0, 0]], "relaxed_in": "r²SCAN", "starting_structure": "a calculated one from the Alexandria database"}, "values": {"filled_shells": {"La 5d": {"electrons_per_atom": 2.3, "centre_eV": -1.04, "lower_mark_eV": -2.9, "upper_mark_eV": -0.2}, "La 4f": {"electrons_per_atom": 0.1, "centre_eV": -0.7, "lower_mark_eV": -1.8, "upper_mark_eV": -0.1}, "In 5s": {"electrons_per_atom": 1.2, "centre_eV": -5.29, "lower_mark_eV": -5.6, "upper_mark_eV": -4.7}, "In 5p": {"electrons_per_atom": 2.1, "centre_eV": -1.38, "lower_mark_eV": -2.1, "upper_mark_eV": -0.5}}, "states_at_the_fermi_level_per_eV_per_atom": 1.14, "mean_states_per_eV_per_atom_in_ranges_from_the_fermi_level": {"−1.5 to 0 eV": 1.26, "−0.3 to 0 eV": 1.05, "0 to 0.3 eV": 1.23, "0 to 1.5 eV": 1.51}, "shares_at_the_fermi_level_percent": {"La 5d": 76, "La 4f": 9, "In 5p": 5, "the rest": 9}, "states_at_the_fermi_level_per_eV_per_atom_of_its_element": {"La 5d": 1.08, "La 4f": 0.13, "In 5s": 0.023, "In 5p": 0.3}}, "ground_state": {"method": "r²SCAN", "program": "our DFT code", "energy_above_hull_meV_per_atom": 25, "magnetic_order": "none"}, "notes_on_the_results": {"notes": ["Within 1.5 eV of the Fermi level the density of states, per eV and atom and averaged over about 0.1 eV, is highest (2.10) at +1.35 eV. Within 1.5 eV of the Fermi level it is lowest (0.98) at −0.35 eV."]}, "run_times": {"this_property": ["Our DFT code, r²SCAN single point with density of states (5 atoms, 9×9×9 k-mesh, 16×16×16 k-mesh for the density of states): 29 s on 16 vCPUs (AMD EPYC)."]}}